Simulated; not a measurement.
{"formula": "BiCuOSe", "space_group": "P4/nmm", "property": "core-level shift in X-ray photoemission", "of": {"line": "Se 3d", "reference": "2H-NbSe₂, in space group 194"}, "method": {"name": "r²SCAN without spin–orbit coupling, with a core electron taken out of one atom in a supercell of 64 atoms, and the valence electrons relaxed (ΔSCF). Our own script subtracts the reference crystal's result", "program": "VASP 6.6.1, with our DFT code and pydefect 0.10.1 for a charged supercell's images", "known_error": "In our tests on 16 lines of oxides with a gap, 11 shifts were 0.4 to 1.5 eV above the measured ones, by 1.1 on average, and the others, which were Ti's and those of the narrow-gap Bi₂O₂Se, were up to 0.8 below them."}, "notes": ["The hole leaves the supercell charged. The screening part includes a correction of +0.16 eV for its periodic images, with the electrons' permittivity of 11.7 to 13.5 that our DFT code gives in r²SCAN.", "Counted from the valence band's top, as the known error's measurements of such crystals are too, a shift tells as much of that top as of the atom's charge. Counted from the Fermi level, as most spectra are, the line would lie higher by up to that top's real distance from the conduction band. The top is r²SCAN's, whose error differs between kinds of state, so a small shift between two crystals with unlike tops may be the functional's.", "A positive shift is a higher binding energy than the reference's. The initial-state part is from the level's depth in the ground state, and the screening part is positive where the hole is screened less well than in the reference. Satellites, vibrations and surfaces are left out.", "The level's depth is from the crystal's own cell, and the screening part from two runs of the supercell with the same settings, with the hole and without. There the hole's atom is a species of its own, and the others may have softer PAW files.", "The reference was calculated at its measured structure.", "The remaining notes are on the crystal's structure and ground state.", "The ground state's two gaps alone don't show whether spin–orbit coupling has inverted the bands.", "r²SCAN puts Cu's and Ag's filled d levels too high, so such a compound's gap is typically 0.6 to 1.1 eV too narrow, and can close.", "With spin–orbit coupling a gap in r²SCAN is usually too narrow, unless the bands are inverted, so it needn't be nearer the real one than the gap without."], "structure": {"origin_choice": 2, "cell": {"a": 3.916, "c": 9.035}, "sites": [["Bi", "2c", 0.25, 0.25, 0.3612], ["Cu", "2a", 0.75, 0.25, 0], ["O", "2b", 0.75, 0.25, 0.5], ["Se", "2c", 0.25, 0.25, 0.8276]], "relaxed_in": "r²SCAN", "starting_structure": "a calculated one from the Materials Project"}, "values": {"binding_energy_from_the_valence_band_top_eV": 53.9, "binding_energy_shift_eV": 0.8, "initial_state_part_eV": 0.47, "screening_part_eV": 0.33, "counted_from": "the valence band's top", "reference_counted_from": "the Fermi level"}, "ground_state": {"method": "r²SCAN", "program": "our DFT code", "energy_above_hull_meV_per_atom": 0, "magnetic_order": "none"}, "run_times": {"this_property": ["Our DFT code, r²SCAN DFPT permittivity and Born charges with their ground state (8 atoms, 256 k-points, 1,014-point k-mesh for the density and further k-points of its own for the field's response): 49 s on 16 vCPUs (AMD EPYC).", "pydefect, image-charge correction: 2 s on 4 vCPUs (Intel Xeon).", "Its runs, timed or not, include those on its reference."]}}